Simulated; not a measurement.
{"formula": "MoSe2", "space_group": "P6_3/mmc", "property": "relaxed structure and formation energy", "method": {"name": "r²SCAN+rVV10", "program": "dft", "known_error": "On layered crystals in our tests, it missed measured formation enthalpies by 0.08 eV per atom and volumes by 1.9% on average. Its competing phases and elements may have used one too. Put on one zero, their energies agreed within 0.13 meV per atom in nine of ten, but about one magnetic run in fifty ended in another state."}, "notes": ["A learned potential took the relaxation's first steps, and DFT finished it. No distortion of lower symmetry was looked for, except any that an order of spins or orbitals brings, so the crystal may be unstable against one.", "The hull is built from a list of measured and predicted phases of these elements, in the same method. Most of those were relaxed by a learned potential and then loosely by DFT, which in a few left the potential's cell as it was.", "In our tests the cohesive energies of 22 transition metals missed by 0.4 eV per atom on average, and a compound carries its elements' errors in proportion.", "The formation energy is relative to bcc Mo and trigonal Se.", "A real form can lie above another if it is made at high pressure or temperature. DFT can also misrank two forms, as r²SCAN puts rutile above anatase, and hcp Co above bcc."], "caution": "Some of these results are doubtful; see the notes after them.", "structure": {"cell": {"a": 3.309, "c": 13.224}, "sites": [["Mo", "2b", 0, 0, 0.25], ["Se", "4f", "1/3", "2/3", 0.1248]], "relaxed_in": "r²SCAN+rVV10", "before_relaxation": {"source": "a calculated one from the Materials Project", "space_group": "P6_3/mmc", "cell": {"a": 3.326, "c": 13.897}, "sites": [["Mo", "2b", 0, 0, 0.25], ["Se", "4f", "1/3", "2/3", 0.131]]}}, "values": {"formation_energy_eV_per_atom": -0.748, "energy_above_hull_meV_per_atom": 6, "cohesive_energy_eV_per_atom": 4.55, "band_gap_eV": 1.06, "gap_is_direct": false, "least_direct_gap_eV": 1.53, "density_g_per_cm3": 6.72, "volume_Å3_per_atom": 20.9, "magnetic_order": "none", "dimensions_of_bonding": 2, "is_polar": false, "nearest_neighbours_Å": {"Mo–Se": 2.53}, "neighbours": {"Mo": "6 Se at 2.53 Å and 6 Mo at 3.31 Å [MoSe₆ trigonal prism]", "Se": "3 Mo at 2.53 Å"}, "lowest_mixture_of_other_formulas": [{"formula": "Mo5Se8", "space_group": "C2/m", "share_of_atoms": 0.867, "formation_energy_eV_per_atom": -0.593, "structure_is_by_analogy": true}, {"formula": "Se", "share_of_atoms": 0.133}], "energy_above_that_mixture_meV_per_atom": -234}, "measured": ["Measured: band gap 1.1 eV (2H, bulk, indirect).", "Measured: band gap 1.09 eV (2H, bulk).", "Measured: band gap 1.16 eV (2H, single crystal, 300 K, FTIR transmission).", "Measured: cohesive energy 4.55 eV per atom (heats of formation).", "Measured: density 6.9 g/cm³.", "Measured: formation enthalpy -234.2 kJ/mol, or -0.8091 eV/atom (powder, 298.15 K, fluorine-combustion calorimetry).", "Measured: formation enthalpy -234.2 kJ/mol (powder, 298.15 K, fluorine-combustion calorimetry).", "Measured: smallest direct gap 1.47 eV (single crystal, optical absorption).", "Measured: smallest direct gap 1.42 eV (bulk).", "Measured: smallest direct gap 1.57 eV (300 K, A exciton transition energy, exciton binding not added)."], "notes_on_the_results": {"notes": ["Through its 6 Se, Mo shares edges with 6 Mo.", "The strongest bonds, judged by their lengths, form layers, and the shortest contact between those is Se–Se at 3.81 Å.", "The crystal lies 6 meV per atom above another structure of this formula, one from the Materials Project in space group R3m. That structure has a formation energy of −0.754 eV per atom and 20.7 Å³ per atom, and is listed with 3 atoms in its primitive cell. On its own mesh of k-points, that structure's gap is 1.1 eV in r²SCAN+rVV10.", "The relaxed crystal is itself among the listed phases, one from the Materials Project, and the Materials Project or the COD lists a sample in its space group.", "No moments survive from a start with parallel spins.", "The band gap is indirect, from Γ to a point near k = (0.19, 0.19, 0). The least direct gap lies at K. Here k is in the reciprocal axes of the conventional cell.", "At its size, the gap in r²SCAN+rVV10 is typically 20 to 40% too narrow, by our tests, and can be under half the real one."]}, "run_times": {"relaxation_and_ground_state": ["r²SCAN+rVV10 single point (6 atoms, 98 k-points, spin-polarised): 8 s on 4 vCPUs (Intel Xeon 6975P-C).", "r²SCAN+rVV10 relaxation, 2 runs (6 atoms): 6 s (363 k-points, 3 steps) and 10 s (98 k-points, 7 steps) on 4 vCPUs.", "r²SCAN+rVV10 single point with band energies, 3 runs (6 atoms, 98 k-points): from 3 s (bands at 9 k-points) to 9 s (bands at 22 k-points) on 4 vCPUs, summing to 20 s.", "Together these used 2.9 vCPU-minutes."]}}